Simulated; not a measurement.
{"subject": "InP with Sc on 3.12% of the In sites (6.1×10²⁰ cm⁻³)", "series": ["Dopants on 3.12% of the In sites of InP (6.1×10²⁰ cm⁻³)", "Sc on In in InP"], "host": {"name": "InP", "space_group": "F-43m", "conventional_vectors_ang": {"a": [5.886, 0.0, 0.0], "b": [0.0, 5.886, 0.0], "c": [0.0, 0.0, 5.886]}, "about": "Its lattice was relaxed beforehand in our DFT code, with r²SCAN+rVV10.", "conduction_edge_at": "Γ", "valence_edge_at": "Γ"}, "cell": {"about": "One neutral dopant in a periodic cell with the undoped lattice, so the dopants form an ordered array, all of them substitutional, with no pairs, clusters or compensating defects. It doesn't show whether so much can be dissolved, or how much of it would be active in a real sample. In particular, one neutral dopant can't form a negative DX centre by taking another's electron.", "formula": "In31P32Sc", "nearest_dopants_apart_ang": 11.8, "vectors_ang": [[11.771, 0.0, 0.0], [0.0, 11.771, 0.0], [0.0, 0.0, 11.771]]}, "structure": {"method": "r²SCAN in VASP 6.6.1 (our patched build), on a k-mesh of 3×3×3, through Γ, with our own optimiser. PBEsol first relaxed 6 starts with no symmetry in a cell of 64 atoms: the dopant on its site, with its neighbours moved out or in, with a bond broken in either of two ways, and shaken. r²SCAN then relaxed the lowest few there, each with the symmetry that it nearly had, and the best once more with no symmetry and a bond stretched. A form with less symmetry is taken only if it's lower by about 0.03 eV. In r²SCAN, a dopant whose valence differs from the replaced atom's began with a moment, and unless one is given lost it, or was lower without it. A hybrid's own relaxation, which wasn't run, might trap a carrier that this leaves free.", "site": "In site, beside 4 P", "point_group": "-43m", "keeps_the_site's_symmetry": true, "dopant's_move_ang": 0.0, "bonds_ang": ["P 2.549", "P 2.549", "P 2.549", "P 2.549"], "the_replaced_atom's_bonds_ang": ["P 2.549", "P 2.549", "P 2.549", "P 2.549"], "atoms_near_the_dopant_ang": ["Sc 0.000 0.000 0.000", "P 1.472 1.472 1.472", "P 1.472 -1.472 -1.472", "P -1.472 1.472 -1.472", "P -1.472 -1.472 1.472", "In 0.006 2.946 2.946", "In -0.006 2.946 -2.946", "In -0.006 -2.946 2.946", "In 0.006 -2.946 -2.946", "In 2.946 0.006 2.946", "In 2.946 -0.006 -2.946", "In 2.946 2.946 0.006", "In 2.946 -2.946 -0.006", "In -2.946 -0.006 2.946", "In -2.946 0.006 -2.946", "In -2.946 2.946 -0.006", "In -2.946 -2.946 0.006"]}, "lattice_strain": {"method": "r²SCAN in VASP 6.6.1 (our patched build): the doped cell's stress, less the undoped cell's and corrected for the plane waves' cutoff and the forces left on its atoms, over the host's stiffness. This is the strain that would free the cell, to first order, averaged over the dopant's orientations. It includes the free carriers' own effect. The bands below are at the undoped lattice, and the gap's further change is the undoped host's under this strain, in r²SCAN.", "known_error": "Against measured lattices, for 17 dopants in Si, Ge, diamond, GaAs, GaSb and two oxides, the median error in the strain over the dopants' density was 0.25 Å³, or 9%, with every sign right, which passed our check. In those oxides, Nb's in SrTiO₃ was 1% too large, and Sn's in In₂O₃ 37% too small. It has no layered host.", "mean_linear_strain_percent": 0.022, "linear_strain_over_the_dopants'_density_ang3": 0.36, "gap's_further_change_eV": -0.004}, "bands": {"method": "Each method is a self-consistent run in VASP 6.6.1 (our patched build) on the structure above, with a Gaussian smearing of 0.08 eV and no spin–orbit coupling. Our own script unfolds its orbitals by projecting them on the host's Bloch states. A doped cell's band edge is where most of the weight of the host's edge state has gone, so the dopant's own states may lie in the gap beyond it. Where the dopant splits degenerate states, an edge or valley is the mean of those that fold onto one k-point of the cell. Changes are from the same cell with no dopant, and an edge's own shift is against the mean potential at the cores of the host's atoms beyond the dopant's neighbours. A share on an atom is that of the weight within all the atoms' spheres. Carriers count as free where over half of their orbital (or 35%, if that gives a whole number of them) lies on the host's few states nearest the edge, or nearly all on its nearest dozen, and the edge itself holds some. Two filled orbitals that share one such state evenly count as one. The plane waves reach 330 eV, with the PAW files In_d_GW, P_GW and Sc_sv. The array folds host states near the conduction edge onto each other, and the dopant's self-consistent potential mixes them. The scattering potential is the root-mean-square matrix element between those that first become nearly level, about 0.90 eV from the edge and 0.93 Å⁻¹ apart, times the cell's volume. Where a second band is nearly level at the same wavevector, the mean includes the element with it too, which may be zero by symmetry. In the Born approximation the rate of scattering between them goes as its square. It isn't a mobility, and says nothing of scattering between other states. It's left out where the dopant mixes them strongly with further levels. Levels are from the doped cell's valence edge, and their ranges are over the k-points that were run. The dopant's own are the states with over a quarter of their weight on it, within the energies that were looked at.", "known_error": "For 11 isovalent dopants in tetrahedral hosts and In₂O₃, HSE06's change of gap, with the lattice free, always had the measured sign, and a median error of 0.02 eV, or 18% (15 to 34% in the meta-GGAs). It missed our check on the differences between one host's dopants. In our tests on F in ZnO and Al in Si, a cutoff of 620 eV with finer grids moved the meta-GGAs' change of gap, Fermi level and mass by at most 1%. For Al in 54 atoms of Si, a finer k-mesh moved HSE06's by 3%, 1% and under 1%. The array's shape matters. For 147 dopants in two shapes of cell, scaled to one concentration, r²SCAN's change of gap differed by a median of 0.012 eV (28% of it), and for one in ten by over 0.04 eV, or more than its own size. ", "HSE06, a screened hybrid": {"k_mesh": "2×2×2, shifted off Γ", "spin": "It was run without spin.", "outcome": "It gives no free carriers.", "undoped_gap_eV": 1.393, "gap_change_eV": 0.133, "conduction_edge": {"shift_eV": 0.063, "weight_kept_percent": 96, "on_the_dopant_percent": 0.2}, "valence_edge": {"shift_eV": -0.069, "weight_kept_percent": 96, "on_the_dopant_percent": 2.2}, "gap_between_the_cell's_filled_and_empty_bands_at_the_k_points_run_eV": 1.525, "conduction_band_at_the_level_that_one_electron_for_each_dopant_would_reach": {"slope_over_the_undoped_band's": 0.89, "at_each_pair_of_k_points": [0.76, 0.94, 0.95, 0.85], "with_only_the_seven_nearest_put_down_to_the_array": 0.88, "with_the_array's_own_slowing": 0.85, "weight_kept_percent": 85, "on_the_dopant_percent": 11.0, "mostly_in_its_shell": "d", "on_the_replaced_atom_when_undoped_percent": 1.8}, "scattering_potential_for_electrons_eV_ang3": 88.0, "dopant's_own_levels": [{"shell": "d", "lies": "in the conduction band", "filled_percent": 0, "on_the_dopant_percent": 46}, {"shell": "d", "lies": "in the conduction band", "filled_percent": 0, "on_the_dopant_percent": 47}], "energies_looked_at_eV": [-1.1, 3.9]}, "r²SCAN, a meta-GGA": {"k_mesh": "6×6×6, shifted off Γ", "spin": "It was run without spin.", "outcome": "It gives no free carriers.", "gap_change_eV": 0.133, "conduction_edge": {"shift_eV": 0.064, "weight_kept_percent": 96, "on_the_dopant_percent": 0.2}, "valence_edge": {"shift_eV": -0.069, "weight_kept_percent": 95, "on_the_dopant_percent": 2.6}, "gap_between_the_cell's_filled_and_empty_bands_at_the_k_points_run_eV": 1.209, "dopant's_own_levels": [{"shell": "d", "lies": "in the conduction band", "mean_eV": 2.19, "range_eV": [1.99, 2.52], "filled_percent": 0, "on_the_dopant_percent": 49}], "energies_looked_at_eV": [-1.2, 3.0]}, "TASK, a meta-GGA made for band gaps": {"k_mesh": "6×6×6, shifted off Γ", "spin": "It was run without spin.", "outcome": "It gives no free carriers.", "gap_change_eV": 0.128, "conduction_edge": {"shift_eV": 0.059, "weight_kept_percent": 95, "on_the_dopant_percent": 0.1}, "valence_edge": {"shift_eV": -0.07, "weight_kept_percent": 96, "on_the_dopant_percent": 2.2}, "gap_between_the_cell's_filled_and_empty_bands_at_the_k_points_run_eV": 1.942, "conduction_band_at_the_level_that_one_electron_for_each_dopant_would_reach": {"slope_over_the_undoped_band's": 0.79, "at_each_pair_of_k_points": [0.8, 0.8, 0.77], "with_only_the_seven_nearest_put_down_to_the_array": 0.77, "with_the_array's_own_slowing": 0.71, "weight_kept_percent": 79, "on_the_dopant_percent": 15.0, "mostly_in_its_shell": "d", "on_the_replaced_atom_when_undoped_percent": 1.7}, "scattering_potential_for_electrons_eV_ang3": 89.0, "dopant's_own_levels": [{"shell": "d", "lies": "in the conduction band", "mean_eV": 2.68, "range_eV": [2.45, 3.07], "filled_percent": 0, "on_the_dopant_percent": 54}], "energies_looked_at_eV": [-1.1, 3.6]}, "LAK, a meta-GGA made for gaps and bonding": {"k_mesh": "6×6×6, shifted off Γ", "spin": "It was run without spin.", "outcome": "It gives no free carriers.", "gap_change_eV": 0.122, "conduction_edge": {"shift_eV": 0.057, "weight_kept_percent": 96, "on_the_dopant_percent": 0.2}, "valence_edge": {"shift_eV": -0.065, "weight_kept_percent": 96, "on_the_dopant_percent": 2.3}, "gap_between_the_cell's_filled_and_empty_bands_at_the_k_points_run_eV": 1.721, "dopant's_own_levels": [{"shell": "d", "lies": "in the conduction band", "mean_eV": 2.48, "range_eV": [2.29, 2.74], "filled_percent": 0, "on_the_dopant_percent": 54}], "energies_looked_at_eV": [-1.2, 3.4]}}, "run_times": ["PBEsol relaxation of a doped cell in VASP, 6 runs (64 atoms): 308 to 593 s each on 8 vCPUs (AMD EPYC).", "r²SCAN relaxation of a doped cell in VASP (64 atoms): 726 s on 16 vCPUs (Intel Xeon).", "r²SCAN relaxation of a doped cell in VASP (64 atoms): 1,627 s on 32 vCPUs (AMD EPYC).", "r²SCAN stress of the doped cell in VASP (64 atoms): 746 s on 32 vCPUs (AMD EPYC).", "r²SCAN stress of the undoped cell in VASP (64 atoms): 1,333 s on 32 vCPUs (AMD EPYC).", "r²SCAN bands of the doped cell in VASP (64 atoms): 1,253 s on 32 vCPUs (Intel Xeon).", "r²SCAN bands of the undoped cell in VASP (64 atoms): 1,110 s on 32 vCPUs (AMD EPYC).", "TASK bands of the doped cell in VASP (64 atoms): 1,235 s on 32 vCPUs (Intel Xeon).", "TASK bands of the undoped cell in VASP (64 atoms): 1,050 s on 32 vCPUs (AMD EPYC).", "LAK bands of the doped cell in VASP (64 atoms): 1,181 s on 32 vCPUs (AMD EPYC).", "LAK bands of the undoped cell in VASP (64 atoms): 1,338 s on 32 vCPUs (AMD EPYC).", "HSE06 bands of the doped cell in VASP (64 atoms): 4,593 s on 32 vCPUs (Intel Xeon).", "HSE06 bands of the undoped cell in VASP (64 atoms): 7,605 s on 32 vCPUs (AMD EPYC)."]}